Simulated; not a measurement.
{"formula": "Pd2RhO6", "space_group": "P4_2/mnm", "property": "magnetic ordering temperature, exchange couplings and magnons", "method": {"name": "r²SCAN linear response, with a classical Monte Carlo", "program": "The DFT code and UppASD 6.0.2"}, "notes": ["These values belong to the calculated collinear order, which may well not be the real one, and another order would have others.", "The spins are turned slightly, with all the electrons free to relax, and the energy is mapped on E = −Σ J e·e over pairs of unit vectors, so a positive J favours parallel spins.", "The model leaves out anisotropy, which can hold a collinear order against a small gain.", "The Curie–Weiss temperature is much rougher than an ordering temperature, and can have the wrong sign where couplings compete.", "A coupling's neighbours are the number of such pairs that an atom of its first site has, on average.", "An element's sites are numbered as they come in the structure.", "The remaining notes are on the crystal's structure and ground state.", "Without a U, r²SCAN can turn an insulating oxide or halide with moments into a metal.", "r²SCAN can give a metal moments that are too large, or that the real one lacks, and can choose the wrong order."], "caution": "Some of these results are doubtful; see the notes after them.", "structure": {"cell": {"a": 4.519, "c": 9.377}, "sites": [["Pd", "4e", 0, 0, 0.333], ["Rh", "2a", 0, 0, 0], ["O", "4f", 0.3026, 0.3026, 0], ["O", "8j", 0.3087, 0.3087, 0.3349]], "relaxed_in": "r²SCAN", "starting_structure": "a calculated one from the Alexandria database"}, "values": {"curie_temperature_K": null, "mean_field_temperature_K": 72, "curie_weiss_temperature_K": 72, "model_keeps_the_order": false, "magnon_bandwidth_meV": null, "mean_spins_with_what_they_induce_μB": {"Rh": 1.64}, "chief_couplings": [{"pair": "Rh–Rh", "distance_Å": 4.52, "neighbours": 4, "J_meV": 2.04}, {"pair": "Rh–Rh", "distance_Å": 5.67, "neighbours": 8, "J_meV": 0.2}, {"pair": "Rh–Rh", "distance_Å": 6.39, "neighbours": 2, "J_meV": 4.39}, {"pair": "Rh–Rh", "distance_Å": 6.39, "neighbours": 2, "J_meV": 0.2}, {"pair": "Rh–Rh", "distance_Å": 8.55, "neighbours": 16, "J_meV": 0.14}, {"pair": "Rh–Rh", "distance_Å": 10.1, "neighbours": 4, "J_meV": -0.14}, {"pair": "Rh–Rh", "distance_Å": 10.1, "neighbours": 4, "J_meV": 0.04}, {"pair": "Rh–Rh", "distance_Å": 10.67, "neighbours": 8, "J_meV": -0.13}]}, "ground_state": {"method": "r²SCAN", "program": "dft", "energy_above_hull_meV_per_atom": 31, "magnetic_order": "ferromagnetic", "kind_of_order_is_decided_in_this_method": false}, "notes_on_the_results": {"notes": ["An oxide or a halide without a gap is often a false metal, whose couplings can be far from the real crystal's.", "In this calculation it is a metal. The moments on Pd (0.12 μB), O1 (0.14 μB) and O2 (0.11 μB) count as induced, and not as spins. Induced moments are by Hirshfeld's partitioning.", "All of one atom's couplings add up to: Rh +18.6 meV. The model fades them out between 12 and 24 Å, and each sum is of the faded ones, though the chief couplings are given whole.", "Cooled in UppASD, the model ends in a spiral with a period of about 47 Å, 0.03 meV per spin below this order. That gain is 0.3% of the cooled state's energy. In that state the Rh–Rh pairs at 8.55 Å that are parallel in this order have a mean cosine of +0.81, and the Rh–Rh pairs at 11.35 Å that are parallel in this order have a mean cosine of +0.31.", "In a classical Monte Carlo (UppASD) the cooled state orders at 46 K, against 72 K in mean field. Since that state isn't the collinear order that was calculated, only the mean-field figure, which is nearly the same for both, is given as a value.", "The response is on a k-mesh of 486 points, with a smearing of 0.1 eV.", "A metal's distant couplings converge slowly. In our test on 142 metals of up to 16 atoms, by the force theorem, a k-mesh 1.5 times as fine, with the couplings faded out by 36 Å, changed the mean-field temperature by a median 1%. It changed those stiffnesses and magnon speeds that we would give as values by a median 3%, and one in ten by over 14%, and it reversed the order's stability against small turns in 9 of the metals.", "The remaining notes are on the crystal's structure and ground state.", "The magnetic order is undecided, since the lowest states are too close to rank with confidence.", "The ground state leaves out spin–orbit coupling, which is strong on Rh, and can change or remove the moments, and with them the order and any gap."]}, "run_times": {"this_property": ["r²SCAN single point (18 atoms, 72 k-points, spin-polarised, light settings): 22 s on 4 vCPUs (Intel Xeon).", "r²SCAN single point with exchange couplings (18 atoms, 486 k-points, spin-polarised): 26 min on 8 vCPUs (Intel Xeon).", "UppASD, classical Heisenberg Monte Carlo temperature scan with the model's ground state (2 spins and 604 couplings per cell, supercells of some thousands of spins): 7.0 min on 2 vCPUs (AMD EPYC).", "Together these used 3.7 vCPU-hours."]}}